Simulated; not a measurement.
{"property": "migration barrier of a dopant or an impurity", "host": "SrTiO3", "host_structure": "tetragonal", "guest": "Cu", "defect": "interstitial Cu", "charge": 2, "unpaired_electrons": 1, "choice_of_charge": "A rough first look in r²SCAN tried the charges +2, +1 and 0, and set aside 0, for which it had no lowest form that held its carriers. This one was taken as the lowest of the rest over part of the gap. It needn't be the stable one at a given Fermi level.", "definition": "The highest point of the lowest path that was found on which the guest can travel without end in at least one direction, counted from the defect's lowest form (a form is a relaxed local minimum), at a fixed charge and spin. As for diffusion in equilibrium, the path needn't pass through that form, though a guest that starts there has to get out of it first. The guest may take a host atom's site while that atom stays beside it (within 3.3 Å for the lowest form, unless the path has a lower one, and about 4.7 Å on the way, or 0.3 Å more in the larger cell). It leaves out the energy to form the defect, and any trapping at others.", "method": "Plane-wave PAW DFT in our DFT code, on the host's r²SCAN lattice, with the supercell fixed and all atoms free. Forms were relaxed from many starts and joined by climbing-image elastic bands, in r²SCAN at 420 eV, in 80 sites with one mean-value k-point. The search then went on from its low forms and hops in 270 sites with one mean-value k-point. In all it took 131 relaxations and 99 bands in r²SCAN. r²SCAN's barrier is from single points on the deciding structures, at 520 eV with 2×2×2 k-points. HSE06's adds to each of those the change from r²SCAN to HSE06 in the 80-site cell, where both relaxed the forms and the bands. HSE06 had no search of its own. The number of unpaired electrons was held, and a path on which it changes could be lower. A charged cell has a uniform background, and no correction, which would nearly cancel in a barrier. There is no zero-point, thermal, spin–orbit or added dispersion term.", "known_errors": "Against measured barriers of interstitials, r²SCAN missed 13 in covalent semiconductors, mostly silicon, by 0.11 eV on average (at worst 0.75 too low); 5 of H, Li and He in TiO₂, SnO₂ and In₂O₃ by 0.42 eV on average (at worst 1.15 too low); and 10 loosely measured ones, most in nitrides, by 0.43 eV on average (at worst 1.15 too low). HSE06 did about as well. None was of a halogen or in HfO₂, ZrO₂ or Al₂O₃, and a measured barrier can include trapping or be along a harder direction. The search can miss a lower form or path. A second one, with other random starts and twice the effort, moved 3 of 97 barriers by over 0.1 eV. VASP, on the same structures, came within 0.02 eV of 18 r²SCAN barriers of closed-shell defects in hosts with a gap, on average, and 0.11 at worst.", "migration_barrier_eV": {"r2SCAN": 1.81, "HSE06": 1.92}, "r2SCAN_barrier_is_for_travel": "in all three dimensions, to within about 0.05 eV", "directions": {"about": "These are r²SCAN's as relaxed, and those by extent count from form A. Directions and planes are in the conventional cell, and stand for their equivalents, which together may span more dimensions than one path does. All but the lowest had a lighter search, and so are upper bounds.", "r2SCAN_barriers_by_extent_of_travel_eV": {"within the (1 1 0) plane": 1.81, "in all three dimensions": 1.82}}, "path": {"about": "Structures and energies here are r²SCAN's as relaxed, before the final single points, and energies count from form A. A letter stands for all of a form's copies by symmetry, and a hop may be taken either way. Up to five of the lowest forms are listed, with those on the path. Other atoms than those named may lie well off their sites.", "forms": {"A": {"r2SCAN_energy_eV": 0.0, "is": "Cu between the sites. Nearest to the guest are 4 O at 1.90 to 1.92 Å."}, "B": {"r2SCAN_energy_eV": 0.03, "is": "Cu between the sites. Nearest to the guest are 4 O at 1.91 Å."}, "C": {"r2SCAN_energy_eV": 0.08, "is": "Cu between the sites. Nearest to the guest are 4 O at 1.91 to 1.92 Å."}, "D": {"r2SCAN_energy_eV": 1.42, "is": "Cu between the sites. Nearest to the guest are 4 O at 1.84 to 2.05 Å."}, "E": {"r2SCAN_energy_eV": 1.48, "is": "Cu between the sites. Nearest to the guest are 4 O at 1.84 to 2.05 Å."}}, "hops": [{"hop": 1, "between": ["A", "C"], "largest_moves": "Cu by 2.7 Å", "r2SCAN_energies_along_it_eV": [0.0, 0.05, 1.42, 1.81, 1.48, 0.62, 0.1, 0.13, 0.08], "is_the_highest": true, "its_moments_or_occupations_change_on_the_way": true}], "a_sequence_of_hops_that_repeats": [1, 1], "at_the_highest_saddle": "Nearest to the guest are 5 O at 1.85 to 2.26 Å and 1 Sr at 2.31 Å."}, "r2SCAN_as_relaxed_by_sites_in_the_supercell_eV": {"80": 1.89, "270": 1.81, "80, for the larger cell's form and saddle": 1.92}, "structures": {"about": "The cells are the host's r²SCAN ones. The atoms are those within 4.5 Å of the guest, in Å from it, as r²SCAN relaxed them. The saddle needn't lie beside the lowest form.", "space_group": "I4/mcm (140)", "conventional_cell_ang": [[5.518, 0.0, 0.0], [0.0, 5.518, 0.0], [0.0, 0.0, 7.827]], "supercell_ang": [[-16.554, 0.0, 0.0], [0.0, 16.554, 0.0], [8.277, -8.277, -11.741]], "lowest_form": ["Cu 0.00 0.00 0.00", "O 1.35 -1.34 -0.09", "O -1.34 1.35 0.16", "O -1.36 -1.35 -0.04", "O 1.35 1.36 0.10", "Sr 0.02 0.01 2.50", "Sr 0.01 0.05 -2.52", "Ti 0.01 -2.83 -0.06", "Ti -2.84 0.03 -0.07", "Ti 2.86 0.03 -0.07", "Ti 0.01 2.86 -0.08", "O -0.03 2.63 -1.95", "O 0.03 -2.61 2.00", "O -2.70 0.13 -1.95", "O 2.72 -0.09 2.01", "O 2.77 0.13 -1.96", "O -2.79 -0.09 2.00", "O -0.03 -2.85 -1.95", "O 0.04 2.89 2.01", "O 1.39 -4.09 0.08", "Sr -2.74 -2.73 1.94", "O 4.10 -1.37 -0.04", "O -1.37 -4.11 0.12", "O -4.10 1.41 0.07", "O -4.12 -1.35 -0.09", "O -1.40 4.11 -0.05", "Sr 2.77 -2.73 1.93", "Sr -2.73 2.77 1.94", "O 4.12 1.39 0.11", "O 1.38 4.13 -0.09", "Sr -2.74 -2.73 -2.02", "O 1.41 -1.40 -3.89", "Sr 2.76 2.77 1.94", "Sr 2.77 -2.73 -2.02", "O -1.39 -1.38 -3.93", "O -1.41 1.43 3.91", "Sr -2.75 2.79 -2.02", "Sr 2.78 2.79 -2.02", "O 1.39 1.42 3.96", "O -1.38 -1.35 4.05", "O 1.39 1.40 -4.04"], "highest_saddle": ["Cu 0.00 0.00 0.00", "O 1.03 -0.91 1.24", "O 0.40 1.75 0.74", "O -0.50 -1.59 -1.00", "O -1.91 -0.38 0.85", "O 1.88 0.58 -1.11", "Sr -1.18 1.22 -1.56", "Ti -0.77 -2.17 0.98", "Ti 2.18 0.78 1.02", "Sr 2.05 -2.04 -1.06", "Sr -0.76 0.79 2.92", "O -2.29 2.34 0.70", "O 0.58 -0.51 -3.30", "Ti 1.91 0.78 -2.99", "O -0.89 -2.13 2.82", "O 0.46 -3.55 0.80", "Ti -3.50 0.79 0.88", "Ti -0.79 -1.91 -3.06", "O 2.16 1.02 2.84", "Ti -0.85 3.56 0.87", "O 3.63 -0.39 0.90", "O -2.16 -0.54 -3.11", "O 0.61 2.22 -3.06", "O -3.59 0.80 -1.18", "O -0.77 3.65 -1.18", "O -2.23 -3.22 0.66", "O 3.24 2.31 0.69", "Sr -3.55 -1.91 -1.11", "Sr 2.08 -2.07 2.98", "Sr 1.93 3.55 -1.13", "O -0.75 3.42 2.76", "O 0.67 -3.27 -2.98"]}, "warnings_in_any_run_including_those_set_aside": {"cutoff_below_recommended": "The cutoff of 420 eV is below the recommended 500 eV.", "lost_moment": "An atom or the cell lost its initial magnetic moment.", "changed_spin": "The magnetic moment of an atom or the cell changed by 0.2 Bohr magnetons between two SCF runs.", "changed_orbitals": "An atom's p, d or f electrons moved to other orbitals or atoms between two SCF runs.", "neb_electronic_states": "The barrier may be based on energies from two different electronic states.", "barrier_in_doubt": "The path is highest at an end point, so it has no barrier, to the accuracy of force_tolerance.", "neb_end_point": "The last end point is at least 0.046 eV higher than another geometry on the same side of the energy maximum, so the barrier from this end point is underestimated."}, "run_times": ["a first look at one charge, with several r²SCAN relaxations side by side, in our DFT code (81 atoms): 314 s on 16 vCPUs (AMD EPYC).", "a stretch of the search, which is many r²SCAN relaxations and elastic bands, in our DFT code, 4 runs (81 atoms): 1,333 to 7,403 s each on 16 vCPUs (AMD EPYC).", "r²SCAN single point, in our DFT code, 2 runs (81 atoms): 25 to 28 s each on 16 vCPUs (AMD EPYC).", "a stretch of the search, which is many r²SCAN relaxations and elastic bands, in our DFT code, 4 runs (271 atoms): 3,950 to 8,079 s each on 32 vCPUs (AMD EPYC).", "r²SCAN single point, at the higher cutoff and on the finer mesh, in our DFT code, 6 runs (271 atoms): 917 to 1,038 s each on 16 vCPUs (AMD EPYC).", "relaxations in r²SCAN and then in HSE06, in our DFT code, 3 runs (81 atoms): 187 to 236 s each on 16 vCPUs (AMD EPYC).", "elastic bands in r²SCAN and then in HSE06, with their ends' relaxations, in our DFT code, 3 runs (81 atoms): 1,563 to 2,299 s each on 16 vCPUs (AMD EPYC).", "HSE06 single point, in our DFT code (81 atoms): 118 s on 16 vCPUs (AMD EPYC)."]}